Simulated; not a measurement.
{"formula": "CsCuNiF5", "space_group": "Imma", "property": "magnetic ordering temperature, exchange couplings and magnons", "method": {"name": "r²SCAN+U (U = 3 eV on Cu and 2.4 eV on Ni) fit to collinear orders' energies, with a classical Monte Carlo", "program": "The DFT code and UppASD 6.0.2", "known_error": "On oxides and fluorides with a U it was mostly too low, and came within a quarter of the measured ordering temperature for 7 of 9 in our first test but only 1 of 11 in a second, where it gave 0.1 to 2 times the measured one, and it was far too high for a ferromagnetic iodide."}, "notes": ["The couplings are from the energies of collinear orders, with the relaxed crystal held. 14 runs were made, in cells of up to 32 atoms. The k-meshes have 24 to 45 points.", "The Curie–Weiss temperature is much rougher than an ordering temperature, and can have the wrong sign where couplings compete.", "With a U the couplings and magnons may still be too strong. Classical spins order too low, which can hide that in the temperature.", "The remaining notes are on the crystal's structure and ground state.", "In our tests on five chlorides and bromides, the gap in r²SCAN with a U was up to 1.5 eV too narrow. We have tested no fluoride, whose gap may be several eV too narrow.", "r²SCAN+U can choose the wrong magnetic order, or give one to a crystal that really has none.", "Where Cu is beyond divalent, the gap and the moments can be false: r²SCAN with a U gave both to LaCuO₃, whose films are paramagnetic metals (Wang et al., arXiv:2504.07369, 2025)."], "values": {"curie_temperature_K": null}, "structure": {"cell": {"a": 6.423, "b": 7.444, "c": 10.361}, "sites": [["Cs", "4e", 0, 0.25, 0.6204], ["Cu", "4c", 0.25, 0.25, 0.25], ["Ni", "4a", 0, 0, 0], ["F", "4e", 0, 0.25, 0.9249], ["F", "16j", 0.2256, 0.0721, 0.1238]], "relaxed_in": "r²SCAN+U (U = 3 eV on Cu and 2.4 eV on Ni)", "starting_structure": "a guess, made by putting other elements into another crystal's structure, and relaxing or resizing it with learned potentials"}, "ground_state": {"method": "r²SCAN+U", "program": "dft", "energy_above_hull_meV_per_atom": 6, "magnetic_order": "ferrimagnetic"}, "notes_on_the_results": {"notes": ["Without a U, this fit gave KCuF₃ five times its measured temperature, so with spins on Cu none of the figures below is given as a value.", "They are fitted to E = −Σ J e·e over pairs of unit vectors, so a positive J favours parallel spins. There are 7 couplings, out to 6.4 Å, which take in those of longer bonds. Of the couplings, 2 are too small to tell from none, and taken as none. The fit misses the energies by 0.06 meV per spin, where those energies span 30 meV per spin. The spins are Cu 1.0 and Ni 2.0 μB, by the orders' net moments.", "The chief couplings in meV, each with the first atom's number of such neighbours and how their spins lie: Cu–Cu −0.34 (2 at 3.21 Å, parallel), −0.26 (4 at 6.38 Å, parallel); Cu–Ni −7.44 (4 at 3.57 Å, opposed); Ni–Ni −3.95 (2 at 3.72 Å, parallel), −0.05 (4 at 6.10 Å, parallel).", "All of one atom's couplings add up to: Cu +28.0, Ni +21.7 meV. In such a sum each counts as positive where it favours this order. In the model, parallel spins lie 30 meV per spin above this order, with the structure held.", "In the model this order is stable against every small turn, so no spiral, canting or other order lies lower.", "In a classical Monte Carlo (UppASD) it orders at 53 K, against 97 K in mean field. The Curie–Weiss temperature is −118 K for these classical spins. In a ferrimagnet the Curie–Weiss temperature describes only the susceptibility far above the transition, and says little about the transition itself.", "Magnons, by UppASD's linear spin-wave theory without anisotropy: their band is 57 meV wide, and the stiffness D of ħω = Dq² is 163 meV Å², the geometric mean of three principal values that run from 82 to 360. That is an exchange stiffness A of 0.53 pJ/m.", "With the same couplings, quantum spins that all had one S would have mean-field and Curie–Weiss temperatures (S + 1)/S times as large as these classical ones. But the model's moments differ in size, and if the real spins do too, no such factor holds."]}, "run_times": {"this_property": ["r²SCAN+U single point, 9 runs (spin-polarised): from 21 s (16 atoms, 45 k-points) to 80 s (32 atoms, 24 k-points) on 4 vCPUs (Intel Xeon), summing to 7.7 min.", "r²SCAN+U single point, 5 runs (spin-polarised): from 9 s (16 atoms, 45 k-points) to 44 s (32 atoms, 24 k-points) on 16 vCPUs, summing to 2.2 min.", "UppASD, classical Heisenberg Monte Carlo temperature scan with the model's ground state and spin waves (4 spins and 20 couplings per cell, supercells of some thousands of spins): 23 s on 16 vCPUs (Intel Xeon).", "Together these used 72 vCPU-minutes."]}}